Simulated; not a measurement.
{"formula": "Li2PtH6", "space_group": "Fm-3m", "property": "point defect", "of": {"defect": "interstitial Cu"}, "method": {"name": "r²SCAN supercell at one k-point, searched from several starting structures in PBEsol, corrected for its size, and set against HSE06's band edges", "program": "VASP 6.6.1, with our DFT code for the band edges and the permittivity, and pydefect 0.10.1 for the correction", "known_error": "Twenty-nine levels of Ti to Cu, nearly all in tetrahedral semiconductors, were 0.2 eV from measured ones on average, but both in gaps of over 3.5 eV were 0.8 too high; formation energies were 0.5 eV off for Schottky and Frenkel pairs, nearly all in halides, and a like calculation of neutral oxygen vacancies was 0.8 eV off."}, "notes": ["Charges from +3 to −1 were calculated, in a supercell of 72 atoms whose images lie 9.5 Å apart. There, at one mean-value k-point, away from Γ, VASP relaxed twelve defect structures with PBEsol, and then, with r²SCAN, the best at each charge that the defect held. A relaxation stops, often at its first step in the second functional, once it is predicted to gain under 4 meV more in the first or 8 meV in the second, and that gain is counted. One that runs out of steps may have up to 50 meV left. The size correction (after Kumagai and Oba) uses a static permittivity of 12.3.", "The band edges are HSE06's, by our DFT code, 3.9 eV apart. Aligned by the mean electrostatic potential, HSE06's valence-band top lies 0.37 eV below r²SCAN's, and its conduction-band bottom 0.23 eV above r²SCAN's, whose gap is 3.30 eV with the supercell's settings. These values leave out spin–orbit coupling, which narrows the ground state's gap by 0.06 eV. Unless it is said below, a deep level stays put while those edges move, so its depth changes by that edge's shift.", "Each charge's spin was chosen at a k-point that splits degenerate levels, and in PBEsol unless another came close there, so a higher one may be the true one. Only its likeliest places were calculated, so a lower one may have been missed. Only the nearest neighbours are listed, so longer bonds may be left out.", "The remaining notes are on the crystal's structure and ground state.", "The gap in r²SCAN is typically 20 to 30% too narrow, by our tests."], "caution": "Some of these results are doubtful; see the notes after them.", "structure": {"cell": {"a": 6.692}, "sites": [["Li", "8c", 0.25, 0.25, 0.25], ["Pt", "4a", 0, 0, 0], ["H", "24e", 0.2436, 0, 0]], "relaxed_in": "r²SCAN", "starting_structure": "a calculated one from the Materials Project"}, "values": {"stable_charges": null, "transition_levels": null, "formation_energy_with_fermi_level_at_valence_band_top_eV": null, "formation_energy_with_fermi_level_in_mid_gap_eV": null}, "ground_state": {"method": "r²SCAN", "program": "our DFT code", "energy_above_hull_meV_per_atom": 0, "magnetic_order": "none"}, "notes_on_the_results": {"notes": ["The defect's levels aren't settled, since at a charge of +3 the whole cell rearranged. Started from the same rearrangement, the perfect supercell gains nothing that matters in PBEsol, so the rearrangement is the defect's own, and reaches too far for this cell.", "The study goes on without counting those runs of the defect, so none of the numbers below is settled. As the Fermi level rises through the gap, the defect's charge goes from +2 to +1, then 0, then −1. (+2/+1) lies 0.85 eV above the valence-band top and 3.05 eV below the conduction-band bottom. (+1/0) lies 3.45 eV above the valence-band top and 0.44 eV below the conduction-band bottom. (0/−1) lies 3.55 eV above the valence-band top and 0.35 eV below the conduction-band bottom.", "At a charge of +1, it has 6 H at 1.71 to 1.73 Å. At a charge of 0, with one unpaired electron and 80% of the atoms' spin on one Cu and six Pt, it has 6 H at 1.72 Å. At a charge of +2, with one unpaired electron and 43% of the atoms' spin on one Cu, it has 6 H at 1.64 to 1.75 Å. At a charge of −1, it has 6 H at 1.72 Å.", "Formation energy, not settled: 0.30 eV with the Fermi level in mid-gap (−2.50 eV at the valence-band top and 1.46 eV at the conduction-band bottom), under the conditions of growth that favour the defect most, with a chemical potential, counted from the element at 0 K, of 0.00 eV for Cu, in equilibrium with elemental Cu. Where the energy is below zero, the defect would form until it had moved the Fermi level.", "At a charge of +2 the defect can capture an electron from the conduction-band bottom, which frees 3.05 eV. Its luminescence isn't settled, since its levels aren't, so these numbers are only for information. The atoms then move, by 1.5 amu^½ Å in mass-weighted distance, and give 0.44 eV to phonons, so the emission peaks at 2.61 eV. Of that relaxation, 0.28 eV is the correction for the cell's size, mostly for the ions' polarisation beyond it. The motion and its forces are only those within the cell. By the forces that set off that motion, the phonons' mean energy is 137 meV, and so the Huang–Rhys factor is 3.2. That makes the band 0.58 eV wide at half its height in the cold, and 0.58 eV at 300 K. The two states' parabolas cross 3.9 eV up, which is the classical barrier to capture without light. Any error in HSE06's gap passes into these energies.", "At a charge of +3 at least one starting structure didn't settle, or rearranged the whole cell, and is left out. Where Cu has a partly filled d or f shell, its levels are less sure, since r²SCAN misplaces such a shell.", "These further numbers aren't settled. Another state at a charge of +3 isn't counted, since the whole cell rearranged. If it is counted, then by r²SCAN's own states, at +3, +2, +1, 0 and −1, (+3/+1) lies 1.05 eV above the valence-band top."]}, "run_times": {"this_property": ["Our DFT code, HSE06 single point with band energies (9 atoms, 4×4×4 k-mesh, bands at 2 k-points): 4 s on 16 vCPUs (Intel Xeon).", "Our DFT code, r²SCAN single point with band energies (9 atoms, 6×6×6 k-mesh, bands at 4 k-points): 3 s on 4 vCPUs (AMD EPYC).", "Our DFT code, r²SCAN DFPT Γ-point phonons, permittivity and Born charges with their ground state (9 atoms, 5×5×5 k-mesh, 6×6×6 k-mesh for the field's response in a reduced basis, 10×10×10 k-mesh for the sum of the electric susceptibility): 71 s on 4 vCPUs (Intel Xeon).", "pydefect, finite-size charge corrections, 19 runs: 2 to 3 s each on 4 vCPUs (AMD EPYC), summing to 41 s.", "Its runs, timed or not, include those on the perfect crystal, and any on an element, but not those behind its hull of competing phases."]}}